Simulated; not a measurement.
{"formula": "BaCa3Au4", "space_group": "P4/mmm", "property": "optical response and colour of a metal", "method": {"name": "r²SCAN", "program": "dft", "known_error": "In our tests on 21 metals, its reflectance near 633 nm missed the measured one by 4 percentage points in the median, but by 19 to 28 in copper, TiN and AuAl₂, and in an earlier test by 38 in VN."}, "notes": ["The spectrum is that of independent particles, without local fields or spin–orbit coupling. The free electrons' damping isn't calculated, but taken as 0.1 eV. The transitions between bands are smeared by 0.1 eV, and their lifetimes, which would smooth peaks and dips, are left out.", "A reflectance is a flat surface's at normal incidence, and the colour is that of its mirror reflection in daylight. They and ε are means over polarisations. The film is free-standing and has that mean ε, and the sunlight is AM1.5G. The sphere is far smaller than the wavelength, and a value for a range is a mean over photon energy. The dip is the lowest clear local minimum from 390 to 750 nm, and its place is only rough.", "r²SCAN puts the filled d bands of Au too high, so any transitions from them begin too low, in a true metal by some tenths of an eV.", "The lowest plasmon is taken as the first energy at which ε₁ rises through zero with an ε₂ under 2, or under 5 if that zero is sharp. The strongest peak of energy loss can lie far higher. Over 8 eV ε₁ often grazes zero, so the plasmon can be many eV wide, and another zero could have counted. Its energy hasn't been tested against measurement."], "values": {"unscreened_plasma_energy_of_free_electrons_eV": 5.06, "least_unscreened_plasma_energy_over_polarisations_eV": 4.95, "polarisation_of_plasmon_and_onset": "none, as they are those of the mean ε", "lowest_plasmon_eV": 10.38, "interband_onset_eV": null, "reflectance_percent": {"450 nm": 35, "550 nm": 32, "633 nm": 52, "650 nm": 55}, "permittivity_at_633_nm": {"ε1": -3.5, "ε2": 4.8}, "dip_in_reflectance": {"wavelength_nm": 520, "reflectance_percent": 25}, "interband_ε2": {"0.5 eV": 49, "0.75 eV": 24, "1 eV": 10, "1.25 eV": 6.7, "1.5 eV": 5.2, "2 eV": 4.5, "3 eV": 8.7, "5 eV": 5.2}, "plasmonic_quality_−ε1/ε2_at_633_nm": 0.73, "colour_CIELAB": {"L*": 66, "a*": 20, "b*": 3, "C*": 20}, "sunlight_absorbed_by_an_opaque_piece_percent": 37, "daylight_through_a_10_nm_film_percent": 62, "width_of_hyperbolic_range_eV": 0.0, "absorption_of_a_small_sphere_in_water_um2_per_um3": {"400 to 700 nm": 32, "700 to 1350 nm": 8.5}, "mean_interband_ε2_from_800_to_2500_nm": 16}, "structure": {"cell": {"a": 5.291, "c": 7.336}, "sites": [["Ba", "1a", 0, 0, 0], ["Ca", "1b", 0, 0, 0.5], ["Ca", "1c", 0.5, 0.5, 0], ["Ca", "1d", 0.5, 0.5, 0.5], ["Au", "4i", 0, 0.5, 0.2778]], "relaxed_in": "r²SCAN", "starting_structure": "a calculated one from the Alexandria database"}, "ground_state": {"method": "r²SCAN", "program": "dft", "energy_above_hull_meV_per_atom": 72, "magnetic_order": "none"}, "notes_on_the_results": {"notes": ["The free electrons' plasma energy is 5.06 eV (5.1 across c and 4.9 along c). The mean ε₁ first rises through zero at 2.29 eV, but with an ε₂ of 4.3 that is too damped to count as a plasmon. With such a loss a zero counts only if its width is under a fifth of its energy, and this one's width is 0.67 eV. The lowest zero that is sharp, or has little loss, is the plasmon at 10.38 eV. By axis, the lowest plasmons are: none under 8 eV (a zero at 2.32 eV is too damped) across c and 6.54 eV (a zero at 2.25 eV is too damped) along c.", "Up to 8 eV, the mean ε₂ of the transitions between bands has a local peak of 9.3 at 3.1 eV. It is already over 1 at 0.3 eV, the lowest energy that is looked at, so no onset is given. A clear window, in which it stays under 1 just above the plasmon, is looked for only where the plasmon lies under 5 eV.", "At 633 nm, depending on the polarisation, it reflects 55% across c and 46% along c, a contrast of 10 points by the unrounded values.", "Between 0.5 and 5 eV, a small sphere of it in water absorbs with its most prominent peak at 2.08 eV, where its cross-section for each volume is 46 μm² per μm³ and ε is −2.7 + 4.4i for the polarisation that absorbs most. By 5 eV that cross-section has risen further, to 70. The sphere's plasmon needs ε₁ near −3.5 and a small ε₂.", "From 3.74 eV to 4.37 eV, ε₁ is negative for one polarisation and positive for another, and that is the widest of several such stretches. But to count as hyperbolic it has to be larger in size than ε₂ in both, and no such range is 0.05 eV wide. Within that stretch it comes nearest at 4.05 eV, where ε is 0.77 + 4.7i across c and −0.93 + 5.6i along c."]}, "run_times": {"this_property": ["r²SCAN single point with independent-particle optics (8 atoms, 294 k-points, 147-point k-mesh for the optics, 137 bands, k·p interpolation between the k-points): 72 s on 4 vCPUs (Intel Xeon)."]}}